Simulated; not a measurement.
{"formula": "Ag2InAlSe4", "space_group": "I-4", "property": "relaxed structure and formation energy", "method": {"name": "r²SCAN+rVV10", "program": "dft", "known_error": "On compounds with a large volume per atom in our tests, it missed measured formation enthalpies by 0.06 eV per atom and volumes by 1.7% on average. Its competing phases and elements may have used any of our builds. Put on one zero, their energies agreed within 0.13 meV per atom in nine of ten, but about one magnetic run in fifty ended in another state."}, "notes": ["A learned potential took the relaxation's first steps, and DFT finished it. No distortion of lower symmetry was looked for, except any that an order of spins or orbitals brings, so the crystal may be unstable against one.", "The hull is built from a list of measured and predicted phases of these elements, in the same method. Most of those were relaxed by a learned potential and then loosely by DFT, which in a few left the potential's cell as it was.", "In our tests the cohesive energies of 22 transition metals missed by 0.4 eV per atom on average, and a compound carries its elements' errors in proportion.", "A label such as Ag1 counts that element's sites, in the structure's order.", "The formation energy is relative to fcc Ag, fcc In, fcc Al and trigonal Se.", "Our list of phases has no other structure of this formula, so none was compared.", "The relaxed crystal is itself among the listed phases, one from the Materials Project.", "r²SCAN+rVV10 puts Cu's and Ag's filled d levels too high, so such a compound's gap is typically 0.6 to 1.1 eV too narrow, and can close."], "structure": {"cell": {"a": 6.051, "c": 11.316}, "sites": [["Ag", "2a", 0, 0, 0], ["Ag", "2c", 0, 0.5, 0.25], ["In", "2b", 0, 0, 0.5], ["Al", "2d", 0, 0.5, 0.75], ["Se", "8g", 0.2292, 0.2652, 0.632]], "relaxed_in": "r²SCAN+rVV10", "before_relaxation": {"source": "a calculated one from the Materials Project", "space_group": "I-4", "cell": {"a": 6.118, "c": 11.605}, "sites": [["Ag", "2a", 0, 0, 0], ["Ag", "2c", 0, 0.5, 0.25], ["In", "2b", 0, 0, 0.5], ["Al", "2d", 0, 0.5, 0.75], ["Se", "8g", 0.2301, 0.2658, 0.6324]]}}, "values": {"formation_energy_eV_per_atom": -0.605, "energy_above_hull_meV_per_atom": 1, "cohesive_energy_eV_per_atom": 3.55, "band_gap_eV": 1.03, "gap_is_direct": true, "least_direct_gap_eV": 1.03, "density_g_per_cm3": 5.4, "volume_Å3_per_atom": 25.9, "magnetic_order": "none", "dimensions_of_bonding": 3, "is_polar": false, "nearest_neighbours_Å": {"Al–Se": 2.39, "In–Se": 2.59, "Ag–Se": 2.63}, "neighbours": {"Ag1": "4 Se at 2.63 Å [AgSe₄ tetrahedron]", "Ag2": "4 Se at 2.65 Å [AgSe₄ tetrahedron, angles 105 to 120°]", "In": "4 Se at 2.59 Å [InSe₄ tetrahedron]", "Al": "4 Se at 2.39 Å [AlSe₄ tetrahedron]", "Se": "1 Al at 2.39 Å, 1 In at 2.59 Å and 2 Ag at 2.63 and 2.65 Å"}, "lowest_mixture_of_other_formulas": [{"formula": "AgAlSe2", "space_group": "I-42d", "share_of_atoms": 0.5, "formation_energy_eV_per_atom": -0.712, "structure_is_from": "the Materials Project"}, {"formula": "AgInSe2", "space_group": "I-42d", "share_of_atoms": 0.5, "formation_energy_eV_per_atom": -0.499, "structure_is_from": "the Materials Project"}], "energy_above_that_mixture_meV_per_atom": 1}, "notes_on_the_results": {"notes": ["Through its 4 Se, each Ag shares corners with 4 Ag (Ag–Se–Ag 103°), 4 In and 4 Al. Through its 4 Se, In shares corners with 8 Ag and 4 Al. Through its 4 Se, Al shares corners with 8 Ag and 4 In.", "No moments survive from a start with parallel spins.", "The band gap is direct, at Γ."]}, "run_times": {"relaxation_and_ground_state": ["The learned potential PET-MAD, first guess at the structure, which DFT may not use (8 atoms): 13 s on 4 vCPUs (AMD EPYC).", "r²SCAN+rVV10 single point, 2 runs (8 atoms): 12 s (4×4×4 k-mesh, spin-polarised) and 17 s (200 k-points) on 4 vCPUs (AMD EPYC).", "r²SCAN+rVV10 relaxation (8 atoms, 4×4×4 k-mesh, 5 steps): 10 s on 4 vCPUs (AMD EPYC 9R45).", "r²SCAN+rVV10 single point with band energies, 2 runs (8 atoms, 4×4×4 k-mesh): 13 s (bands at 3 k-points) and 15 s (bands at 62 k-points) on 4 vCPUs (Intel Xeon).", "Together these used 5.3 vCPU-minutes."]}}